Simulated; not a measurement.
{"formula": "C13H14N2O6", "space_group": "P1", "property": "Bader charges", "method": {"name": "r²SCAN+rVV10, with Bader's analysis of the density", "program": "our DFT code", "known_error": "In our tests on over 100 crystals, our DFT code's and VASP's mean charges of an element differed by 0.01 e in the median, and by about 0.3 e at most, in perchlorates, where our DFT code's match a calculation with all the electrons."}, "notes": ["Sites are numbered by element in the order of the structure's list, and are given only where an element's atoms differ by 0.05 e or more.", "A Bader charge is not an oxidation state: in a salt it's usually smaller, and in an alloy it also counts how the atoms share the space.", "Our own script averages the atoms' charges, and gives any maximum of the density on a bond between two like atoms of a non-metal or metalloid to those atoms."], "caution": "The crystal's structure or ground state is in some doubt; see the notes after the results.", "values": {"mean_charges_e": {"C": 0.46, "H": 0.18, "O": -1.19, "N": -0.68}, "charges_of_unlike_sites_e": {"C1": 0.38, "C2": 0.0, "C3": 0.55, "C4": 0.01, "C5": 0.41, "C6": -0.03, "C7": -0.01, "C8": 0.4, "C9": 1.6, "C10": 0.51, "C11": 1.0, "C12": 0.54, "C13": 0.59, "H1": 0.64, "H2": 0.06, "H3": 0.1, "H4": 0.06, "H5": 0.1, "H6": 0.09, "H7": 0.06, "H8": 0.06, "H9": 0.64, "H10": 0.03, "H11": 0.05, "H12": 0.03, "H13": 0.51, "H14": 0.09, "O1": -1.16, "O2": -1.2, "O3": -1.11, "O4": -1.25, "O5": -1.19, "O6": -1.2, "N1": -0.6, "N2": -0.76}, "mean_basin_volumes_Å3": {"C": 8.4, "H": 5.6, "O": 16.3, "N": 12.8}}, "structure": {"cell": {"a": 5.457, "b": 8.091, "c": 8.032, "alpha": 96.52, "beta": 107.73, "gamma": 103.75}, "sites": [["C", "1a", 0, 0, 0], ["C", "1a", 0.0169, 0.8429, 0.0499], ["C", "1a", 0.1158, 0.0606, 0.8749], ["C", "1a", 0.1549, 0.7474, 0.9797], ["C", "1a", 0.1723, 0.269, 0.6944], ["C", "1a", 0.2543, 0.9636, 0.8052], ["C", "1a", 0.274, 0.8085, 0.8595], ["C", "1a", 0.4839, 0.4227, 0.2786], ["C", "1a", 0.5248, 0.1671, 0.372], ["C", "1a", 0.5558, 0.6742, 0.5219], ["C", "1a", 0.6236, 0.3386, 0.1722], ["C", "1a", 0.6499, 0.1834, 0.2369], ["C", "1a", 0.6784, 0.5922, 0.4001], ["H", "1a", 0.0638, 0.6221, 0.4767], ["H", "1a", 0.0844, 0.167, 0.5743], ["H", "1a", 0.1016, 0.3815, 0.6687], ["H", "1a", 0.1649, 0.6241, 0.0167], ["H", "1a", 0.3448, 1.0081, 0.7096], ["H", "1a", 0.2977, 0.4425, 0.1953], ["H", "1a", 0.3831, 0.7338, 0.8062], ["H", "1a", 0.3911, 0.303, 0.7374], ["H", "1a", 0.3742, 0.837, 0.415], ["H", "1a", 0.5012, 0.5827, 0.604], ["H", "1a", 0.7062, 0.7911, 0.6102], ["H", "1a", 0.7228, 0.681, 0.3124], ["H", "1a", 0.8477, 0.2125, 0.0127], ["H", "1a", 0.9213, 0.7972, 0.1425], ["O", "1a", 0.0812, 0.2121, 0.8338], ["O", "1a", 0.3215, 0.7138, 0.4202], ["O", "1a", 0.417, 0.3004, 0.3875], ["O", "1a", 0.5034, 0.0578, 0.4632], ["O", "1a", 0.7098, 0.3997, 0.0605], ["O", "1a", 0.91, 0.5559, 0.5048], ["N", "1a", 0.7732, 0.0722, 0.1915], ["N", "1a", 0.8701, 0.1051, 0.0666]], "relaxed_in": "r²SCAN+rVV10", "starting_structure": "a measured one from the Crystallography Open Database"}, "ground_state": {"method": "r²SCAN+rVV10", "program": "our DFT code", "energy_above_hull_meV_per_atom": 278, "magnetic_order": "none"}, "notes_on_the_results": {"notes": ["The basins leave out 3% of the cell, where the density is under 0.001 electrons per bohr³.", "The remaining notes are on the crystal's structure and ground state.", "Its volume ends 7% smaller than in the measured structure from which it began. The calculation leaves out thermal and zero-point expansion.", "In our tests on crystals of molecules, so narrow a gap in r²SCAN+rVV10 was typically 25 to 40% narrower than HSE06's, which may itself be too narrow."]}, "run_times": {"this_property": ["Our DFT code, r²SCAN+rVV10 single point with Bader charges (35 atoms, 140 k-points): 33 s on 16 vCPUs (AMD EPYC)."]}}